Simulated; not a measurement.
{"formula": "Cs5In(P2Se6)2", "space_group": "P4_2/m", "property": "effective masses", "method": {"name": "r²SCAN+rVV10 without spin–orbit coupling or phonons, as the bare bands' conductivity masses, averaged over each edge's carriers at 300 K", "program": "The DFT code and BoltzTraP2 26.3.1", "known_error": "In our tests against HSE06 with spin–orbit coupling, r²SCAN's mean masses were 8% off for the electrons of 12 semiconductors and 13% off for the holes of nine, which were mostly too light."}, "notes": ["A carrier's mass is the harmonic mean over directions.", "The distance to the next band is the least at one k-point, among the states within 0.1 eV of the edge.", "The remaining notes are on the crystal's structure and ground state.", "The gap in r²SCAN+rVV10 is typically 20 to 30% too narrow, by our tests."], "values": {"electron_mass_mₑ": 0.86, "electron_masses_by_direction_mₑ": {"in the ab plane": 0.95, "along c": 0.72}, "electron_density_of_states_mass_mₑ": 0.8, "effective_density_of_conduction_states_at_300_K_per_cm3": 1.8e+19, "conduction_bottom_at": "Γ", "distance_to_the_next_conduction_band_eV": 0.19, "hole_mass_mₑ": 1.8, "hole_masses_by_direction_mₑ": {"in the ab plane": 6.6, "along c": 0.71}, "hole_density_of_states_mass_mₑ": 2.3, "effective_density_of_valence_states_at_300_K_per_cm3": 9e+19, "valence_top_at": "Γ", "distance_to_the_next_valence_band_eV": 0.06}, "structure": {"cell": {"a": 13.802, "c": 7.564}, "sites": [["Cs", "2a", 0, 0, 0], ["Cs", "4j", 0.326, 0.0304, 0], ["Cs", "4j", 0.3267, 0.6588, 0], ["In", "2c", 0, 0.5, 0], ["P", "4j", 0.1171, 0.2558, 0], ["P", "4j", 0.2081, 0.3941, 0], ["Se", "4j", 0.0347, 0.6902, 0], ["Se", "4j", 0.3578, 0.3573, 0], ["Se", "8k", 0.1529, 0.1795, 0.2413], ["Se", "8k", 0.1569, 0.4751, 0.2353]], "relaxed_in": "r²SCAN+rVV10", "starting_structure": "a calculated one from the Open Quantum Materials Database"}, "ground_state": {"method": "r²SCAN+rVV10", "program": "dft", "energy_above_hull_meV_per_atom": 0, "magnetic_order": "none"}, "run_times": {"this_property": ["r²SCAN+rVV10 single point with band energies, 5 runs (44 atoms, 8 k-points): from 45 s (bands at 12 k-points) to 5.8 min (bands at 320 k-points) on 16 vCPUs, summing to 15 min.", "BoltzTraP2, band interpolation and Boltzmann transport (44 atoms, 10 bands, 183 irreducible k-points): 4 s on 4 vCPUs (AMD EPYC).", "Together these used 4.0 vCPU-hours."]}}